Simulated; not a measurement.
{"formula": "MnRhAs", "space_group": "P-62m", "property": "magnetocrystalline anisotropy and orbital moments", "method": {"name": "r²SCAN with spin–orbit coupling, in the projected form, by second variation, summed by tetrahedra, without the spins' canting", "program": "dft", "known_error": "On 20 ferromagnetic metals in our tests, given their measured structures and orders, it had the measured easy direction for 16 and the anisotropy constant within a factor of two for 10, but another order can reverse its sign. r²SCAN has no unique form for spins that can tilt. On 60 random magnets with small cells, in the DFT code but with smearing, older PAW data and coarser k-meshes, the spin–orbit part in its multicollinear form, which we trust less, differed from the projected form's by a median of 21%, and had the other sign for 6."}, "notes": ["The anisotropy is for 0 K, and includes the dipolar energy. We haven't tested the orbital moments against measurements.", "An element's sites are numbered as they come in the structure.", "The remaining notes are on the crystal's structure and ground state.", "r²SCAN can give a metal moments that are too large, or that the real one lacks, and can choose the wrong order.", "r²SCAN's large moments on Mn made several metals' volumes over 5% too large in our tests."], "structure": {"cell": {"a": 6.472, "c": 3.723}, "sites": [["Mn", "3f", 0.4103, 0, 0], ["Rh", "3g", 0.7465, 0, 0.5], ["As", "1a", 0, 0, 0], ["As", "2d", "1/3", "2/3", 0.5]], "relaxed_in": "r²SCAN", "starting_structure": "a measured one from the Crystallography Open Database"}, "values": {"anisotropy_constant_MJ_per_m3": -1.13, "anisotropy_energy_meV_per_magnetic_atom": -0.32, "easy_plane_at_right_angles_to": "c", "direction_is_clear_of_the_k_point_error": true, "orbital_moments_μB": {"spins along c": {"Mn": 0.016, "As1": 0.002}, "spins along a": {"Mn": 0.015, "As1": 0.003}}}, "ground_state": {"method": "r²SCAN", "program": "dft", "energy_above_hull_meV_per_atom": 0, "magnetic_order": "antiferromagnetic"}, "notes_on_the_results": {"notes": ["In the calculated order, spins are parallel out to 3.39 Å, and opposed in all of the Mn–Mn pairs at 3.72 Å and in none at 4.60 Å. The real crystal's pattern can be another.", "Spin–orbit coupling is added to the collinear state by second variation. In r²SCAN the spin moments within atomic spheres are Mn ±3.94 μB.", "The spins lie in the plane at right angles to c. Along c they cost 0.318 meV per magnetic atom more, so K = −1.13 MJ/m³, to within about 0.11 from the k-points and how they are summed.", "In meV per magnetic atom, the energy along a less that along c is made of −0.114 from spin–orbit coupling in second variation with smearing, −0.062 from removing the smearing and −0.142 from the dipolar fields between the atoms (without a sample's shape). Half the change in each element's spin–orbit energy is Mn +0.035, Rh −0.103, As −0.034. That splits what two elements cause together equally between them, and would add up to the first part if second order were exact. The shares leave out what removing the smearing adds, so they are at best a rough guide to which element causes the anisotropy.", "Orbital moments are means over a site's atoms, projected on orthogonalised (Löwdin) atomic orbitals, in second variation, and positive where parallel to the atom's spin.", "The dipolar part is summed over the spin density of the run without spin–orbit coupling. It leaves out each atom's field on itself, taking an atom to be all the points that lie nearest to it. With touching spheres as the atoms, it would be −0.141 meV per magnetic atom, in place of −0.142.", "In its projected form, r²SCAN sees the spin density only along the direction that is being tested, so a tilt of the spins away from that direction has no exchange field. Symmetry lets the spins cant when they lie along some of these directions. The projected form leaves out the energy of that canting, which can exceed the whole anisotropy, and reverse its sign.", "The finest k-mesh has 4,860 points. The directions' energies are summed on it by tetrahedra, which have no smearing but converge more slowly with the k-mesh. The density, the spin and orbital moments and the elements' shares have a Gaussian smearing of 0.1 eV. The PAW data and the cutoff, of 528 eV, are the defaults of the DFT code."]}, "run_times": {"this_property": ["r²SCAN single point (18 atoms, 180 k-points, spin-polarised): 32 s on 8 vCPUs (Intel Xeon).", "NumPy and SciPy, dipolar sum over the spin density: 10 s on 8 vCPUs (Intel Xeon).", "r²SCAN single point with force-theorem magnetic anisotropy, continued from the converged state, 2 runs (18 atoms, 180 k-points, spin-polarised): 5.7 min (1,440-point k-mesh for the non-self-consistent bands) and 11 min (4,860-point k-mesh for the non-self-consistent bands) on 8 vCPUs (Intel Xeon).", "Together these used 2.3 vCPU-hours."]}}